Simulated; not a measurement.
{"title": "Diffusion of Pd through Ta₂AlC, by Al vacancies", "series": ["Guests in Ta₂AlC, on the Al site", "Pd in conducting carbides, on a metal's site"], "method": "Plane-wave PAW DFT in our DFT code, in a neutral periodic cell of the ideal crystal, of fixed size, at 0 K, with no zero-point energy or spin–orbit coupling. The learned potential PET-OMat-S 1.0 proposed starting structures, and gives none of the values. r²SCAN relaxed them with quicker settings: a 2×2×2 k-mesh, a smearing of 0.2 eV, coarser grids, larger cores for a host's late metals, and plane waves that fade out around 390 eV. r²SCAN's energies are single points at those structures, on a 6×6×5 mesh (interpolated from a coarser one) with that cutoff at 390 eV and a search for lower electronic and magnetic states, and are extrapolated from a smearing of 0.1 eV to none. PBEsol, RPBE and optB86b-vdW gave single points on the coarse mesh, with spin only where r²SCAN has moments and with those structures stretched to each one's own lattice, and take r²SCAN's correction for the mesh. Tantalum has 13 valence electrons.", "search": "The potential found 10 forms and tried 49 paths between them. r²SCAN then made 10 relaxations, screened the saddles that could matter by single points, and made 3 climbing-image elastic bands, from bent starts. No saddle's vibrations were calculated. The search allows one vacancy, within 6.1 Å of the guest, and at most one host atom on a wrong site, so it leaves out clusters of vacancies. This is diffusion through the perfect lattice, while in a real film grain boundaries are often much faster.", "definitions": "The migration barrier is the highest saddle of the lowest path found on which the guest can travel without end, over the defect's lowest form. The pair has to travel as a whole, so the vacancy must also get round the guest, or leave it and come back. A binding energy is positive where the two attract. The activation energies are the highest saddle over the lone guest on its site, with and without the cost of making the vacancy, and hold at low temperature while few guests are paired. But where a vacancy costs less than the binding energy, most guests on these sites are paired in equilibrium, so the one with equilibrium vacancies counts from the pair, and equals the migration barrier. Clusters aren't allowed for. A guest that prefers another sort of site has to pay that difference too. A removed host atom joins its own pure element (body-centred cubic Ta; face-centred cubic Al; diamond), so energies for different sites aren't for one equilibrium. A relaxation volume is by how much the defect would swell the crystal at a fixed shape (which the bulk modulus also assumes), and directions are on the conventional cell's three axes.", "known_errors": "Against measurements, the main method's activation energies with equilibrium vacancies, taken at a pure element's chemical potential or midway between the two and not at these records' narrower limits, were 51% off on average (2.25 eV, and at worst 101% too high, for Mo in MoSi₂) for 10 cases in TiC, ZrC, NbC, NiAl, MoSi₂, TiSi₂, CoSi₂ and TiN, and 9 were too high. That misses our mark for the values. The other functionals erred alike. The cell's size and the search's limits explain a part. The rest, which wasn't tested, is probably that real samples are off stoichiometry, and diffuse by clusters of defects or along boundaries. So diffusion in a real film may be many decades faster. The barrier wasn't checked apart from the other terms. In tests, a final mesh 1.6 times as dense moved 9 barriers by 0.01 eV on average (0.4% of their size, and 0.03 eV at most), and 21 vacancies' formation energies by 0.03 eV on average (1.4% of their size, and 0.13 eV at most). Cells of twice the size moved 14 barriers by 0.09 eV on average (3.0% of their size, and 0.39 eV at most), and 12 vacancies' formation energies by 0.07 eV on average (2.3% of their size, and 0.29 eV at most). VASP in our DFT code's place moved 7 barriers by 0.01 eV on average (0.3% of their size, and 0.02 eV at most), and 4 vacancies' formation energies by 0.01 eV on average (0.3% of their size, and 0.02 eV at most). The search can miss a lower path or form. Of 53 routes that a test searched again, twice as hard and with other potentials, 4 ended with a saddle or a resting form over 0.1 eV lower, and 2 with one that much higher, by up to 23% of the barrier. Binding energies are less sure in proportion. The denser mesh moved 7 of them by 0.03 eV on average (9% of their size, and 0.06 eV at most), and the larger cells moved 10 by 0.04 eV (10%, and 0.14 eV at most).", "host": {"name": "Ta₂AlC", "structure": "layered MAX phase", "space_group": "P6_3/mmc (194)", "r²SCAN lattice constants, Å": [3.076, 3.076, 13.93], "r²SCAN bulk modulus, GPa": 205, "supercell": "128 sites, at least 12.3 Å from their images", "formation energy, eV per atom": {"r²SCAN": -0.62, "PBEsol": -0.58, "RPBE": -0.56, "optB86b-vdW": -0.57}}, "values": {"migration barrier, eV": {"r²SCAN": 0.69, "PBEsol": 0.7, "RPBE": 0.66, "optB86b-vdW": 0.67}, "vacancy's formation energy, eV": {"against pure Al": {"r²SCAN": 2.94, "PBEsol": 3.01, "RPBE": 2.71, "optB86b-vdW": 2.92}}, "activation energy with equilibrium vacancies, eV": {"against pure Al": {"r²SCAN": 3.83, "PBEsol": 3.87, "RPBE": 3.53, "optB86b-vdW": 3.75}}, "binding energy of the lowest pair, eV": {"r²SCAN": -0.2, "PBEsol": -0.15, "RPBE": -0.15, "optB86b-vdW": -0.17}, "activation energy at a fixed concentration of vacancies, eV": {"r²SCAN": 0.89, "PBEsol": 0.86, "RPBE": 0.82, "optB86b-vdW": 0.83}, "r²SCAN binding energy of a pair 5.33 Å apart, eV": -0.2, "the path's highest hop that moves the guest": {"in which": "the guest moves 3.19 Å", "its top over the lowest pair, eV": {"r²SCAN": 0.69, "PBEsol": 0.7, "RPBE": 0.66, "optB86b-vdW": 0.67}}, "directions": "That barrier is for travel within the (0 0 1) plane or any equivalent. No way in all three dimensions was established. A vacancy that goes further than 6.1 Å from the guest wasn't tried, and might open more directions at that barrier.", "agreement": "r²SCAN, PBEsol, RPBE and optB86b-vdW put the migration barrier from 0.66 to 0.70 eV, a spread of 6% of r²SCAN's value."}, "rates": {"about": "Each is log₁₀ of a rate in s⁻¹, as ν exp(−E/kT) with that functional's energy. ν is 1.6 THz, the frequency in a sine-shaped well of the limiting hop's r²SCAN height, length and mass. That leaves out the entropy and the number of equivalent hops, which can add two or more decades, and an error of 0.1 eV is 0.75 decades at 400 °C.", "one pair's passages over the highest saddle": {"100 °C": {"r²SCAN": 2.8, "PBEsol": 2.7, "RPBE": 3.2, "optB86b-vdW": 3.2}, "400 °C": {"r²SCAN": 7.0, "PBEsol": 6.9, "RPBE": 7.2, "optB86b-vdW": 7.2}, "800 °C": {"r²SCAN": 8.9, "PBEsol": 8.9, "RPBE": 9.1, "optB86b-vdW": 9.1}}}, "the lowest form, in r²SCAN": {"form": "The guest is on a site of Al, 0.02 Å from its centre. Empty site: Al (5.3 Å from the guest).", "guest's nearest atoms' distances, Å": {"Ta": [2.87, 2.87, 2.88, 2.88, 2.89, 2.89], "Al": [2.95, 2.96, 2.97, 2.97, 2.98, 2.98]}, "guest's moment, μB": 0.0, "relaxation volume, Å³": 1.7, "atoms around the guest (x y z from it, Å)": "Ta 1.53 0.87 -2.27; Ta 1.53 0.86 2.27; Ta -1.55 0.87 -2.27; Ta -1.55 0.86 2.27; Ta -0.01 -1.79 -2.27; Ta -0.01 -1.79 2.27; Al 2.95 0.01 0.00; Al 1.42 2.59 0.00; Al 1.46 -2.58 0.00; Al -1.45 2.59 0.00; Al -1.49 -2.58 0.00; Al -2.98 0.01 0.00"}, "the highest saddle, in r²SCAN": {"on a hop in which": "the guest moves 3.19 Å", "guest's nearest atoms' distances, Å": {"Al": [2.43, 2.86], "Ta": [2.63, 2.63, 3.02, 3.02, 3.05, 3.05]}, "guest's moment, μB": 0.0, "relaxation volume, Å³": 2.3, "atoms around the guest (x y z from it, Å)": "Al -2.09 1.26 0.00; Ta 1.12 -0.61 -2.30; Ta 1.12 -0.61 2.30; Al 2.50 -1.40 0.00; Ta -1.95 -0.60 -2.22; Ta -1.95 -0.60 2.22; Ta -0.42 2.04 -2.22; Ta -0.42 2.04 2.22"}, "path": {"about": "Energies here are r²SCAN's with the quicker settings, over form A, which is the lowest with the final ones. These hops can be repeated without end, and each round advances the guest by 2.66 Å along [2 1 0] on average.", "forms": {"A": {"energy, eV": 0.0, "form": "The guest is on a site of Al, 0.02 Å from its centre. Empty site: Al (5.3 Å from the guest)."}, "B": {"energy, eV": -0.01, "form": "The guest is on a site of Al, 0.06 Å from its centre. Empty site: Al (5.3 Å from the guest)."}, "C": {"energy, eV": 0.08, "form": "The guest is on a site of Al, 0.07 Å from its centre. Empty site: Al (3.1 Å from the guest)."}}, "hops": [{"from": "B", "to": "C", "in which": "an atom of Al moves 2.95 Å", "top, eV": 0.67}, {"from": "C", "to": "C", "in which": "the guest moves 3.19 Å", "top, eV": 0.65}, {"from": "C", "to": "C", "in which": "an atom of Al moves 2.63 Å", "top, eV": 0.27}, {"from": "C", "to": "B", "in which": "an atom of Al moves 2.95 Å", "top, eV": 0.67}]}, "run_times": ["r²SCAN relaxation of the perfect supercell, in our DFT code (128 atoms): 80 s on 16 vCPUs (AMD EPYC).", "r²SCAN single points at the full cutoff, on the fine mesh with a search for lower electronic states, and on the coarse mesh, in our DFT code, 2 runs (127 to 128 atoms): 468 to 488 s each on 32 vCPUs (AMD EPYC).", "single points in PBEsol, RPBE, optB86b-vdW, in our DFT code, 2 runs (127 to 128 atoms): 179 to 204 s each on 8 vCPUs (AMD EPYC, Intel Xeon).", "relaxations of a reference crystal or molecule in each functional, in our DFT code, 10 runs (1 to 8 atoms): 4 to 43 s each on 8 vCPUs (AMD EPYC, Intel Xeon).", "a search for forms and paths with the learned potential PET-OMat-S 1.0, which only proposes structures (127 atoms): 866 s on 8 vCPUs (AMD EPYC).", "a stretch of the search for the lowest path, which is many r²SCAN relaxations and elastic bands, in our DFT code (127 atoms): 121 s on one H100.", "r²SCAN single points at the full cutoff, on the fine mesh with a search for lower electronic states, and on the coarse mesh, in our DFT code, 5 runs (127 to 128 atoms): 32 to 42 s each on one H100.", "single points in PBEsol, RPBE, optB86b-vdW, in our DFT code, 2 runs (127 to 128 atoms): 11 to 30 s each on one H100.", "a search for single sites' forms with the learned potential PET-OMat-S 1.0, which only proposes structures, 2 runs (127 to 128 atoms): 84 to 206 s each on 4 vCPUs (AMD EPYC).", "r²SCAN relaxations of one site, in our DFT code, 2 runs (127 to 128 atoms): 127 to 257 s each on 8 vCPUs (AMD EPYC, AMD EPYC 9755)."]}